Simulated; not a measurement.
{"molecule": "W(NH2)2", "what": "How diamidotungsten ionises, takes up an electron and breaks into ions, in the gas", "formula": "H4N2W", "ligands": {"NH2": "amido"}, "about": "Each species is calculated as one molecule in vacuum, in its lowest form found. Molecules are chosen to fill series, and some have never been made.", "series": ["The ions of M(NH2)2, in the gas", "The ions of W(NH2)X, in the gas", "The ions of WX2, in the gas", "The ions of WOₙ(NH2)2, in the gas", "The ions of WF₂₋ₙ(NH2)ₙ, in the gas", "The ions of WCl₂₋ₙ(NH2)ₙ, in the gas", "The ions of W(NH2)ₙ, in the gas", "Ions by the loss of NH2 from M(NH2)2, in the gas", "Ions by the loss of NH2 from W(NH2)X, in the gas", "Ions by the loss of X from W(NH2)X, in the gas", "Ions by the loss of X from WX2, in the gas", "Ions by the loss of NH2 from WOₙ(NH2)2, in the gas", "Ions by the loss of NH2 from W(NH2)ₙ, in the gas"], "method": {"program": "PySCF 2.15.1, with density fitting. Our own code converges most of its orbitals, by direct minimisation, moves the atoms, and does some of its sums in a faster order.", "structures": "Relaxed in ωB97X-D3(BJ) and def2-TZVP (def2-SVP on C and H past 12 atoms), with core potentials beyond Kr, and with diffuse s and p functions for an anion. Differences of its forces gave the harmonic vibrations. Hirshfeld's charges and spins rest on spherical, spin-restricted Hartree–Fock atoms in their ground configurations, with fractional fillings.", "search": "A neutral's shapes, conformers and spins were searched with the learned potential OrbMol-v2, and then with DFT. Each ion was relaxed in its likely spins, first in def2-SVP, from the neutral's structure, from forms that the potential proposed and, with up to 8 atoms, from stretched and bent ones. It's the lowest form that any start reached, even if its bonds changed. Other isomers weren't searched for, and may lie lower.", "energies": "Differences of single points on those structures, with all electrons and scalar relativity (X2C), in x2c-TZVPPall with diffuse s, p and d functions (on H, x2c-TZVPall with a diffuse s). Each electronic state is the lowest found in ωB97X-D3(BJ), and the other methods start from it. Open shells are unrestricted, and so is a singlet where that was found to lower it. The main method is ωB97M-V, whose VV10 term is added after convergence, and B2GP-PLYP is a double hybrid. Each species has the spin that is lowest in ωB97M-V, unless all three other functionals put another lower. PBE0, and r²SCAN more so, tend to spread a hole or an extra electron too widely, which makes such ions too stable. An anion counts only if it holds its electron, in ωB97M-V and at its own structure, since the energy of one that doesn't depends on the basis.", "CCSD(T)": "On BHandHLYP's determinant of the same state, in x2c-QZVPPall with diffuse s to f functions (on H, x2c-TZVPPall with diffuse s and p). The empty orbitals are cut to the natural ones with fillings over about 10⁻⁴, and MP2 adds the rest. The valence is correlated, with the outer core of groups 1 to 12 and the filled d shell of groups 13 and 14. It isn't extrapolated to a complete basis.", "shared_terms": "Every method's value includes the same spin–orbit shift, from two-component X2C with Boettger's screening, in a split-valence basis, with 30% exact and 70% non-collinear Slater exchange, whose spin part is scaled where a transition metal's spin would otherwise change. In tests that scaling itself lowered a state by up to 0.14 eV (2% of an ionisation energy), and which states had it isn't recorded. The shift can also miss much of a degenerate level's lowering, which matters most in small radicals of heavy metals. Adiabatic values and thresholds are for 0 K, with the same unscaled zero-point energies. Vertical ones have none. An affinity is positive where the anion lies below the neutral.", "neutrals_whose_search_was_refined_in_PBE0-D3(BJ)_in_dft": ["NH2"]}, "checks_against_measurements": ["On 24 measured vertical ionisation energies of transition metals' compounds (d⁰ and d¹⁰ halides and oxides, metallocenes and two carbonyls), ωB97M-V is off by a mean of 0.22 eV (2.3%), which passes the limit of 5% that was set beforehand, as do its trends. It had no case like this one, so this counts as unchecked.", "On 23 measured adiabatic ionisation energies of transition metals' compounds (small oxides, carbonyls, Cp compounds and three monofluorides), ωB97M-V is off by a mean of 0.22 eV (2.9%), which passes the limit of 5% that was set beforehand, as do its trends. It had no case like this one, so this counts as unchecked.", "On 36 measured adiabatic electron affinities of transition metals' compounds (mostly oxides and carbonyls, with only two halides), ωB97M-V is off by a mean of 0.20 eV (9.8%), which passes the limit of 12% that was set beforehand, as do its trends. It had no case like this one, so this counts as unchecked.", "On 14 measured vertical detachment energies (two thirds of them of metal halides' closed-shell anions), ωB97M-V is off by a mean of 0.13 eV (2.7%), but that is too few to judge. It gave no value for 1 more. Its mean signed error is -2.0%, and its largest is 0.22 eV. Its differences between related molecules are 17% off, and 5 of the 5 that are clearly not zero have the right sign. The other methods' mean errors are PBE0-D3(BJ) 11.1% on 14, r²SCAN-D4 15.0% on 14, B2GP-PLYP-D3(BJ) 5.4% on 14, CCSD(T) 1.2% on 14.", "On 16 measured thresholds of dissociative ionisation (of halomethanes, three hydrides and three carbonyls), ωB97M-V is off by a mean of 0.25 eV (2.1%), which passes the limit of 3% that was set beforehand, as do its trends. It had no case like this one, so this counts as unchecked.", "Vertical affinities and the other thresholds have no check of their own."], "check_of_the_search": "120 of these molecules, of up to 25 atoms, were drawn at random and calculated again from other starts, with twice the search. Of 63 main-group ones, 59 kept their ionisation energies and adiabatic affinity within 0.05 eV (about 0.5% of an ionisation energy), and in 1 a value changed by over 0.2 eV or only one search found the ion. Of 57 with a transition metal, 54 kept their ionisation energies and adiabatic affinity within 0.05 eV (about 0.5% of an ionisation energy), and in none a value changed by over 0.2 eV or only one search found the ion.", "check_in_a_second_code": "Psi4 1.11 repeated ωB97M-V's single points for 56 small molecules drawn at random, from its own first guess and with no search for the electronic state. Of 99 adiabatic ionisation energies and affinities, 88 agree within 0.02 eV (about 0.2% of an ionisation energy, or 1% of an affinity), and 9 differ by over 0.1 eV. In 8 of those Psi4's total energies are the higher, as they would be if it stopped in a higher state. The median difference is 0.3 meV. ", "doubts": ["Some of these results are doubtful; see the notes after them."], "ionisation": {"vertical_ionisation_energy": {"eV": {"ωB97M-V": 7.42, "PBE0-D3(BJ)": 7.42, "r²SCAN-D4": 7.34, "B2GP-PLYP-D3(BJ)": 7.39, "CCSD(T)": 7.45}, "agreement": "They agree on its sign, and span 0.11 eV (1% of ωB97M-V's).", "of_which_eV": {"spin–orbit": -0.01}}, "adiabatic_ionisation_energy": {"eV": {"ωB97M-V": 6.47, "PBE0-D3(BJ)": 6.47, "r²SCAN-D4": 6.38, "B2GP-PLYP-D3(BJ)": 6.41, "CCSD(T)": 6.54}, "agreement": "They agree on its sign, and span 0.16 eV (2% of ωB97M-V's).", "of_which_eV": {"zero-point": 0.0, "spin–orbit": -0.05}}, "the_ion's_relaxation_from_the_neutral's_structure_in_ωB97M-V_eV": -0.92, "the_orbital_that_is_emptied_in_ωB97M-V": {"percent_on": {"W 5d": 63, "W 6s": 16, "N 2p": 15}, "rms_radius_Å": 1.6, "without_that_electron_it_is_a": "quartet"}}, "attachment": {"vertical_electron_affinity": {"eV": {"ωB97M-V": 0.72, "PBE0-D3(BJ)": 0.48, "r²SCAN-D4": 0.43, "B2GP-PLYP-D3(BJ)": 0.62, "CCSD(T)": 0.73}, "agreement": "They agree on its sign, and span 0.30 eV (42% of ωB97M-V's).", "of_which_eV": {"spin–orbit": 0.02}}, "adiabatic_electron_affinity": {"eV": {"ωB97M-V": 0.83, "PBE0-D3(BJ)": 0.54, "r²SCAN-D4": 0.46, "B2GP-PLYP-D3(BJ)": 0.73, "CCSD(T)": 0.84}, "agreement": "They agree on its sign, and span 0.38 eV (46% of ωB97M-V's).", "of_which_eV": {"zero-point": 0.05, "spin–orbit": -0.01}}, "anion's_vertical_detachment_energy": {"eV": {"ωB97M-V": 0.92, "PBE0-D3(BJ)": 0.6, "r²SCAN-D4": 0.52, "B2GP-PLYP-D3(BJ)": 0.79, "CCSD(T)": 0.87}, "agreement": "They agree on its sign, and span 0.40 eV (43% of ωB97M-V's).", "of_which_eV": {"spin–orbit": 0.02}}, "the_ion's_relaxation_from_the_neutral's_structure_in_ωB97M-V_eV": -0.08, "the_extra_electron's_orbital_in_the_relaxed_anion_in_ωB97M-V": {"percent_on": {"W 6s": 61, "W 5d": 27, "beyond the free atoms' filled and partly filled shells": 9}, "rms_radius_Å": 2.4, "without_that_electron_it_is_a": "quintet"}}, "breaking": {"a_threshold_is": "The least energy that an electron has to bring, for two parts at rest in their lowest forms. An ion can appear later than that, since no barrier or rate of breaking is calculated, and attachment happens only at the molecule's resonances, which aren't calculated either. A negative threshold means that the step gives out energy. To break a bond into neutrals or an ion pair, an electron usually has to excite the molecule first, which can take several eV more than the energy given. Only the breaks that are listed were calculated, and another, such as one within a ligand or the loss of H2 or HX, may need less.", "breaks": [{"parts": [{"species": "W(NH2)", "name": "amidotungsten", "spins": {"W(NH2)": "quartet", "W(NH2)⁺": "quintet", "W(NH2)⁻": "quintet"}, "in_ωB97M-V_eV": {"adiabatic ionisation energy": 6.98, "adiabatic electron affinity": 0.52}}, {"species": "NH2", "name": "amino radical", "spins": {"NH2": "doublet", "NH2⁺": "triplet", "NH2⁻": "singlet"}, "in_ωB97M-V_eV": {"adiabatic ionisation energy": 11.11, "adiabatic electron affinity": 0.67}}], "thresholds": [{"bond dissociation energy at 0 K": "W(NH2)2 → W(NH2) + NH2", "eV": {"ωB97M-V": 3.84, "PBE0-D3(BJ)": 4.13, "r²SCAN-D4": 4.2, "B2GP-PLYP-D3(BJ)": 3.97, "CCSD(T)": 3.89}, "agreement": "They agree on its sign, and span 0.36 eV (9% of ωB97M-V's).", "of_which_eV": {"zero-point": -0.18, "spin–orbit": -0.18}}, {"dissociative ionisation": "e⁻ + W(NH2)2 → W(NH2)⁺ + NH2 + 2 e⁻", "eV": {"ωB97M-V": 10.82, "PBE0-D3(BJ)": 10.74, "r²SCAN-D4": 10.68, "B2GP-PLYP-D3(BJ)": 10.79, "CCSD(T)": 10.78}, "agreement": "They agree on its sign, and span 0.14 eV (1% of ωB97M-V's).", "of_which_eV": {"zero-point": -0.17, "spin–orbit": 0.01}, "dissociation_energy_of_W(NH2)2⁺_into_these_in_ωB97M-V_eV": 4.35}, {"dissociative ionisation": "e⁻ + W(NH2)2 → W(NH2) + NH2⁺ + 2 e⁻", "eV": {"ωB97M-V": 14.95, "PBE0-D3(BJ)": 15.23, "r²SCAN-D4": 15.28, "B2GP-PLYP-D3(BJ)": 15.05, "CCSD(T)": 15.01}, "agreement": "They agree on its sign, and span 0.33 eV (2% of ωB97M-V's).", "of_which_eV": {"zero-point": -0.24, "spin–orbit": -0.18}, "dissociation_energy_of_W(NH2)2⁺_into_these_in_ωB97M-V_eV": 8.48}, {"dissociative attachment": "e⁻ + W(NH2)2 → W(NH2)⁻ + NH2", "eV": {"ωB97M-V": 3.32, "PBE0-D3(BJ)": 3.53, "r²SCAN-D4": 3.5, "B2GP-PLYP-D3(BJ)": 3.51, "CCSD(T)": 3.29}, "agreement": "They agree on its sign, and span 0.24 eV (7% of ωB97M-V's).", "of_which_eV": {"zero-point": -0.22, "spin–orbit": -0.02}, "dissociation_energy_of_W(NH2)2⁻_into_these_in_ωB97M-V_eV": 4.15}, {"dissociative attachment": "e⁻ + W(NH2)2 → W(NH2) + NH2⁻", "eV": {"ωB97M-V": 3.17, "PBE0-D3(BJ)": 3.59, "r²SCAN-D4": 3.67, "B2GP-PLYP-D3(BJ)": 3.32, "CCSD(T)": 3.16}, "agreement": "They agree on its sign, and span 0.51 eV (16% of ωB97M-V's).", "of_which_eV": {"zero-point": -0.19, "spin–orbit": -0.18}, "dissociation_energy_of_W(NH2)2⁻_into_these_in_ωB97M-V_eV": 4.0}, {"ion pair": "e⁻ + W(NH2)2 → W(NH2)⁺ + NH2⁻ + e⁻", "eV": {"ωB97M-V": 10.15, "PBE0-D3(BJ)": 10.2, "r²SCAN-D4": 10.15, "B2GP-PLYP-D3(BJ)": 10.15, "CCSD(T)": 10.06}, "agreement": "They agree on its sign, and span 0.14 eV (1% of ωB97M-V's).", "of_which_eV": {"zero-point": -0.18, "spin–orbit": 0.01}}]}], "notes": ["In ωB97M-V the lowest dissociative ionisation here is e⁻ + W(NH2)2 → W(NH2)⁺ + NH2 + 2 e⁻, at 10.82 eV. It's the lowest in the other methods too.", "In ωB97M-V the lowest dissociative attachment here is e⁻ + W(NH2)2 → W(NH2) + NH2⁻, at 3.17 eV. Another is lower in PBE0-D3(BJ) and r²SCAN-D4."]}, "structures": [{"species": "W(NH2)2", "spin": "quintet", "⟨S²⟩_in_ωB97M-V": 6.01, "spins_relaxed": ["singlet", "triplet", "quintet"], "electronic_energies_of_other_low_spins_over_this_one_eV": {"triplet": {"ωB97M-V": -0.04, "PBE0-D3(BJ)": 0.32, "r²SCAN-D4": 0.4, "B2GP-PLYP-D3(BJ)": 0.03}, "singlet": {"ωB97M-V": 0.3, "PBE0-D3(BJ)": 0.55, "r²SCAN-D4": 0.32, "B2GP-PLYP-D3(BJ)": 0.29, "note": "This is a mixture of spins (⟨S²⟩ is 0.98 in ωB97M-V), so the pure singlet's gap may differ much."}}, "starts_relaxed": {"by the learned potential": 74, "by DFT": 17}, "in_ωB97X-D3(BJ)": {"parts": [{"part": "W", "count": 1, "Hirshfeld_charge_e": 0.31, "Hirshfeld_spin": 3.79}, {"part": "NH2", "count": 2, "distances_Å": {"W–N": 1.977}, "Hirshfeld_charge_e": -0.16, "Hirshfeld_spin": 0.11}], "angles_degrees": {"N–W–N": [143]}, "zero_point_energy_eV": 1.362, "harmonic_wavenumbers_cm⁻¹": "103 274 395 562 574 624 628 630 679 1582 1584 3543 3544 3621 3622", "atoms_Å": "W 0.000 0.000 0.000; N 1.697 -0.395 0.934; H 2.319 0.303 1.324; H 1.952 -1.300 1.311; N -1.909 0.424 0.293; H -2.629 -0.260 0.491; H -2.270 1.345 0.510"}}, {"species": "W(NH2)2⁺", "spin": "quartet", "⟨S²⟩_in_ωB97M-V": 3.77, "spins_relaxed": ["doublet", "quartet", "sextet"], "electronic_energies_of_other_low_spins_over_this_one_eV": {"doublet": {"ωB97M-V": 0.31, "PBE0-D3(BJ)": 0.45, "r²SCAN-D4": 0.34, "B2GP-PLYP-D3(BJ)": 0.39, "note": "This is a mixture of spins (⟨S²⟩ is 1.40 in ωB97M-V), so the pure doublet's gap may differ much."}}, "starts_relaxed": {"by the learned potential": 66, "by DFT": 13}, "in_ωB97X-D3(BJ)": {"parts": [{"part": "W", "count": 1, "Hirshfeld_charge_e": 0.81, "Hirshfeld_spin": 2.91}, {"part": "NH2", "count": 2, "distances_Å": {"W–N": 1.885}, "Hirshfeld_charge_e": 0.1, "Hirshfeld_spin": 0.04}], "angles_degrees": {"N–W–N": [131]}, "zero_point_energy_eV": 1.365, "harmonic_wavenumbers_cm⁻¹": "163 173 337 550 632 639 651 766 802 1558 1560 3481 3487 3608 3611", "atoms_Å": "W 0.000 0.000 0.000; N 1.567 -0.327 0.994; H 2.477 -0.181 0.553; H 1.682 -0.525 1.982; N -1.773 0.327 0.548; H -2.535 0.181 -0.117; H -2.143 0.525 1.471"}}, {"species": "W(NH2)2⁻", "spin": "quartet", "⟨S²⟩_in_ωB97M-V": 3.82, "spins_relaxed": ["doublet", "quartet", "sextet"], "starts_relaxed": {"by the learned potential": 66, "by DFT": 12}, "in_ωB97X-D3(BJ)": {"parts": [{"part": "W", "count": 1, "Hirshfeld_charge_e": -0.34, "Hirshfeld_spin": 2.9}, {"part": "NH2", "count": 2, "distances_Å": {"W–N": 2.018}, "Hirshfeld_charge_e": -0.33, "Hirshfeld_spin": 0.05}], "angles_degrees": {"N–W–N": [178]}, "zero_point_energy_eV": 1.31, "harmonic_wavenumbers_cm⁻¹": "31 134 455 461 474 511 551 567 620 1548 1551 3518 3518 3593 3593", "atoms_Å": "W 0.000 0.000 0.000; N 1.950 0.442 0.275; H 2.311 1.172 0.878; H 2.731 -0.041 -0.154; N -1.946 -0.481 -0.233; H -2.304 -1.234 -0.810; H -2.726 -0.021 0.222"}}], "notes_on_the_results": {"doubts": ["The methods disagree on the spin of W(NH2)2: the triplet is lower in ωB97M-V, by up to 0.04 eV. The relaxed W(NH2)2 is taken as the quintet in every method.", "The methods disagree on the spin of W(NH2): the sextet is lower in PBE0-D3(BJ) and r²SCAN-D4, by up to 0.19 eV. The relaxed W(NH2) is taken as the quartet in every method.", "In the reference determinant of B2GP-PLYP-D3(BJ), W(NH2)2⁻ at the neutral's structure is a mixture of spins (⟨S²⟩ is 4.07, against 3.75 for a pure quartet), which makes B2GP-PLYP-D3(BJ) less sure."]}, "run_times": ["search over shapes, conformers and spins, with the learned potential OrbMol-v2, 2 runs (4 to 7 atoms): 15 to 29 s each on 4 vCPUs (AMD EPYC).", "ωB97X-D3(BJ) relaxations of a neutral species, with its vibrations, and its single points in four functionals and with spin–orbit coupling, and its ions at that structure, its Hartree–Fock orbitals and its dipole in small fields, in PySCF, 3 runs (3 to 7 atoms): 36 to 1,356 s each on 4 vCPUs (AMD EPYC).", "CCSD(T) in a quadruple-zeta basis, in PySCF, 9 runs (4 to 7 atoms): 122 to 701 s each on 8 vCPUs (AMD EPYC).", "search over the ions' shapes, conformers and spins, with the learned potential OrbMol-v2, 3 runs (3 to 7 atoms): 16 to 58 s each on 4 vCPUs (AMD EPYC).", "ωB97X-D3(BJ) relaxations of a cation, with its vibrations, and its single points in four functionals and with spin–orbit coupling, in PySCF, 3 runs (3 to 7 atoms): 22 to 809 s each on 4 vCPUs (AMD EPYC, Intel Xeon).", "ωB97X-D3(BJ) relaxations of an anion, with its vibrations, and its single points in four functionals and with spin–orbit coupling, in PySCF, 3 runs (3 to 7 atoms): 26 to 827 s each on 4 vCPUs (AMD EPYC, Intel Xeon).", "CCSD(T) in a quadruple-zeta basis, in PySCF, 3 runs (3 atoms): 9 to 10 s each on 4 vCPUs (AMD EPYC)."]}